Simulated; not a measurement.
{"formula": "TlPdPS4", "space_group": "I4/mcm", "property": "orbital make-up of the electronic states", "method": {"name": "r²SCAN+rVV10, with Löwdin's projections of the states", "program": "our DFT code", "known_error": "In our tests on 61 crystals, our DFT code and VASP agreed within 0.05 eV on a centre and 1 point on a share nine times in ten, but another choice of orbitals often changes a share by 10 to 60% of itself, and typically moves a centre by 0.1 eV, or by 0.3 for an early metal's d and 0.7 for a metal's p."}, "notes": ["Our DFT code projects the states on free atoms' orbitals, made orthogonal by Löwdin's method, and our own script averages over energy, so counts and shares are approximate.", "A shell's centre is the mean energy of the middle 80% of its filled states, over all its element's atoms, and its marks are the means around their 10% and 90% points. Its count includes its share of the bonds, so a formally empty shell has one too.", "The shares of the highest filled and the lowest empty state are means over any states that are degenerate with them. Those within 0.3 eV can differ, since a flatter band nearby can outweigh that state.", "The rest of the states lies in shells that aren't named, such as most elements' outer s, or in no orbital, as between the atoms. Most metals' empty p shells aren't projected on, so their neighbours' counts and shares take in part of that weight.", "These states are calculated without spin–orbit coupling, which would split Tl 6p.", "The remaining notes are on the crystal's structure and ground state.", "The gap in r²SCAN+rVV10 is typically 20 to 30% too narrow, by our tests."], "values": {"filled_shells": {"Tl 6s": {"electrons_per_atom": 2.0, "centre_eV": -4.1, "lower_mark_eV": -5.9, "upper_mark_eV": -0.9}, "Tl 6p": {"electrons_per_atom": 0.9, "centre_eV": null, "lower_mark_eV": null, "upper_mark_eV": -0.9}, "Pd 4d": {"electrons_per_atom": 8.9, "centre_eV": -2.41, "lower_mark_eV": -5.0, "upper_mark_eV": -0.8}, "P 3p": {"electrons_per_atom": 2.8, "centre_eV": null, "lower_mark_eV": null, "upper_mark_eV": -4.2}, "S 3p": {"electrons_per_atom": 4.5, "centre_eV": -3.28, "lower_mark_eV": -6.5, "upper_mark_eV": -0.9}}, "shares_within_0.3_eV_of_the_valence_band_top_percent": {"S 3p": 54, "Pd 4d": 24, "Tl 6s": 19, "Tl 6p": 1, "the rest": 2}, "shares_within_0.3_eV_of_the_conduction_band_bottom_percent": {"S 3p": 49, "Pd 4d": 34, "Tl 6p": 4, "P 3p": 1, "the rest": 12}, "shares_of_the_highest_filled_state_percent": {"S 3p": 52, "Tl 6s": 24, "Pd 4d": 21, "the rest": 3}, "shares_of_the_lowest_empty_state_percent": {"S 3p": 48, "Pd 4d": 35, "Tl 6p": 6, "the rest": 11}}, "structure": {"cell": {"a": 7.792, "c": 12.306}, "sites": [["Tl", "4a", 0, 0, 0.25], ["Pd", "4d", 0, 0.5, 0], ["P", "4b", 0, 0.5, 0.25], ["S", "16l", 0.1413, 0.6413, 0.141]], "relaxed_in": "r²SCAN+rVV10", "starting_structure": "a calculated one, made by putting other elements into a structure from the Materials Project or the Crystallography Open Database and relaxing it with the learned potential PET-OMat"}, "ground_state": {"method": "r²SCAN+rVV10", "program": "our DFT code", "energy_above_hull_meV_per_atom": 11, "magnetic_order": "none"}, "notes_on_the_results": {"notes": ["Part of Tl 6p lies far down, among the s bands, which pull its lower mark down to −14.4 eV, and can pull its centre too, which comes out at −4.44 eV, so neither is given as a value.", "Part of P 3p lies far down, among the s bands, which pull its lower mark down to −13.9 eV, and can pull its centre too, which comes out at −8.29 eV, so neither is given as a value.", "Energies are from the valence-band top, and states are counted down to −12 eV, or −17 for Tl 6s, Tl 6p, P 3p and S 3p. A shell may have gaps between its marks, so its centre is a mean and needn't be a level. Weight in a distant band can pull a mark far out, and the centre too."]}, "run_times": {"this_property": ["Our DFT code, r²SCAN+rVV10 single point with density of states (14 atoms, 4×4×4 k-mesh, 9×9×9 k-mesh for the density of states): 22 s on 16 vCPUs (Intel Xeon)."]}}